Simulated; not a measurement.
{"formula": "Al2Te5", "space_group": "I4/m", "property": "infrared spectrum", "method": {"name": "r²SCAN+rVV10, from the harmonic vibrations at Γ and the Born charges, with the response to a field in r²SCAN", "program": "dft", "known_error": "In our tests of r²SCAN on 200 measured infrared and Raman lines of 41 crystals, half of the frequencies were within 1.6% and nine in ten within 7%, soft ones worst, but no intensity was compared with a measurement."}, "notes": ["By symmetry, the optical modes are 2Ag + 3Bg + 2Eg, seen in Raman spectra alone; 2Au + 3Eu, seen in infrared spectra alone; and Bu, seen in neither.", "Only a few kinds of bond are examined in naming a mode's motion, so it may also stretch others.", "The lines are at their harmonic, transverse frequencies. Stability away from Γ wasn't calculated. Intensities are areas, averaged over directions and for a mole of the formula as it's written. A relative one has the largest as 100, and is null where symmetry forbids the line. Brackets give the direction of the field that is absorbed. Only the main shares of the kinetic energy are given.", "The values leave out spin–orbit coupling.", "The remaining notes are on the crystal's structure and ground state.", "The gap in r²SCAN+rVV10 is typically 20 to 30% too narrow, by our tests.", "With spin–orbit coupling a gap in r²SCAN+rVV10 is usually too narrow, so it needn't be nearer the real one than the gap without."], "values": {"infrared_active_lines": 5, "strongest_line_cm-1": 294, "its_intensity_km_per_mol": 1231, "total_intensity_km_per_mol": 2871, "highest_polar_longitudinal_frequency_cm-1": 335, "lines": [{"frequency_cm-1": 75, "symmetry": "Eu (⊥ c)", "relative_intensity": 7, "raman_active": false, "kinetic_energy": "Te 94%"}, {"frequency_cm-1": 80, "symmetry": "Eg", "relative_intensity": null, "raman_active": true, "kinetic_energy": "Te 86%"}, {"frequency_cm-1": 89, "symmetry": "Au (∥ c)", "relative_intensity": 1, "raman_active": false, "kinetic_energy": "Te 97%"}, {"frequency_cm-1": 93, "symmetry": "Bg", "relative_intensity": null, "raman_active": true, "kinetic_energy": "Te 98%"}, {"frequency_cm-1": 96, "symmetry": "Ag", "relative_intensity": null, "raman_active": true, "kinetic_energy": "Te 100%"}, {"frequency_cm-1": 103, "symmetry": "Eu (⊥ c)", "relative_intensity": 61, "raman_active": false, "kinetic_energy": "Te 99%"}, {"frequency_cm-1": 121, "symmetry": "Bg", "relative_intensity": null, "raman_active": true, "kinetic_energy": "Te 93%"}, {"frequency_cm-1": 122, "symmetry": "Bu", "relative_intensity": null, "raman_active": false, "kinetic_energy": "Te 100%"}, {"frequency_cm-1": 147, "symmetry": "Ag", "relative_intensity": null, "raman_active": true, "kinetic_energy": "Te 100%"}, {"frequency_cm-1": 261, "symmetry": "Eg", "relative_intensity": null, "raman_active": true, "kinetic_energy": "Al 86%", "motion": "stretches Al–Te"}, {"frequency_cm-1": 294, "symmetry": "Eu (⊥ c)", "relative_intensity": 100, "raman_active": false, "kinetic_energy": "Al 85%, Te 15%", "motion": "stretches Al–Te"}, {"frequency_cm-1": 299, "symmetry": "Au (∥ c)", "relative_intensity": 64, "raman_active": false, "kinetic_energy": "Al 90%", "motion": "stretches Al–Te"}, {"frequency_cm-1": 349, "symmetry": "Bg", "relative_intensity": null, "raman_active": true, "kinetic_energy": "Al 90%", "motion": "stretches Al–Te"}]}, "structure": {"cell": {"a": 8.051, "c": 6.874}, "sites": [["Al", "4d", 0, 0.5, 0.25], ["Te", "2a", 0, 0, 0], ["Te", "8h", 0.1827, 0.3299, 0]], "relaxed_in": "r²SCAN+rVV10", "starting_structure": "a calculated one from the Alexandria database"}, "ground_state": {"method": "r²SCAN+rVV10", "program": "dft", "energy_above_hull_meV_per_atom": 0, "magnetic_order": "none"}, "notes_on_the_results": {"notes": ["The Born charges, as means over directions and each element's atoms, are 2.68 for Al and −1.07 for Te. A line's dipole needn't follow from the mean Born charges, since their principal values run from −3.79 to 5.34 for Te."]}, "run_times": {"this_property": ["r²SCAN+rVV10 finite-difference Γ-point phonons with their ground state (7 atoms, 4×4×4 k-mesh): 29 s on 16 vCPUs (Intel Xeon).", "r²SCAN DFPT permittivity and Born charges with their ground state (7 atoms, 4×4×4 k-mesh, 6×6×6 k-mesh for the density and further k-points of its own for the field's response): 31 s on 16 vCPUs (AMD EPYC).", "Together these used 16 vCPU-minutes."]}}